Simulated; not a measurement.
{"material": "amorphous SiO₂/largely crystalline HfO₂ with an oxide layer of 75% Al and 25% Gd", "family": "dipole layers between amorphous silica and largely crystalline hafnia", "design": {"dopant": "Al", "codopant": "Gd", "share": 25}, "added_cations_1e14_per_cm2": {"Al": 5.44, "Gd": 1.81}, "method": "Learned potentials made this structure. NEP89 quenched the two films, and PET-MAD relaxed them, and then, with every mass set to 25 u, melted the middle of the stack at 5000 K, held it at 3200 K for 4.5 ps, cooled it to 1400 K in 9 ps and then to 100 K, and relaxed it. r²SCAN in VASP at 420 eV (PAW, Γ point, dipole correction) then relaxed it for up to 12 steps, towards 0.12 eV/Å. Atoms tagged 0 stayed where the potentials put them, and those tagged 2 moved as one body. A threshold shift is the vacuum step of a blank, which is the same stack with a layer of HfO₂, less this stack's. The learned potential is poor for open 4f shells, so it melted Y in place of Gd, and only the DFT relaxation tells the two apart. There Gd is trivalent, with its 4f electrons held in the core, so their levels are left out of the gap. Our DFT code has no PAW file of Eu, Gd or Yb with 4f in the core, so VASP calculated these cells. The undoped ones are our DFT code's.", "check_against_measurements": "This method missed its check: for six elements, differences between mean shifts were 0.32 V off, where 0.25 was allowed and predicting no change gives 0.44. That supports a large change's direction, and not its size. The other quantities are unchecked. Measured with Al alone, in other stacks: +40 mV for each 10¹⁴/cm² (Suarez-Segovia et al., IEEE Electron Device Letters), and +0.12 V for 0.56 nm of its oxide (Zheng et al., IEEE Transactions on Electron Devices, 2022). Measured with Gd alone, in other stacks: about −0.35 V from a cap of unknown dose, though +0.11 V without the gate's silicon overlayer (Caraveo-Frescas et al., Applied Physics Letters, 2012).", "limits": "There is no silicon channel, gate metal or fixed charge, and the layer was put at the interface by hand. The potentials have no explicit long-range electrostatics. PET-MAD's energies favour large dipoles more than r²SCAN's do, so it probably exaggerates differences between layers. The slab's free faces can set its gap. The melt's height is fixed by an assumed volume for each oxide, which the added thickness mostly repeats.", "note": "This is one small glass. Its step scatters from glass to glass by 0.6 to 1.2 V, depending on the layer, so only the mean of many is a prediction. A state's shares are of its weight inside VASP's PAW spheres, and another division would give other shares.", "zero_of_the_shifts": "The blank only adds HfO₂ to HfO₂, which should shift nothing, yet its vacuum step lies 0.26 ± 0.05 V from that of the stack with no layer, for an unknown cause. So the zero of these shifts is unsure by about that much, and those from the blank were mostly more negative than the measured ones. This layer's mean shift is negative from the blank and positive from the stack with no layer, so the calculation doesn't show which way it moves a threshold.", "threshold_shift_of_all_cells_V": {"mean": -0.094, "standard_error": 0.076, "cells": 127, "mean_from_the_stack_with_no_layer": 0.171}, "r2SCAN": {"vacuum_step_hafnia_less_silica_eV": -0.694, "slab_gap_eV": 3.53, "highest_filled_state_shares": {"Si": 0.0, "O": 0.93, "Hf": 0.07, "Al": 0.0, "Gd": 0.0}, "lowest_empty_state_shares": {"Si": 0.0, "O": 0.18, "Hf": 0.81, "Al": 0.0, "Gd": 0.01}, "threshold_shift_V": -0.907, "largest_force_left_eV_per_angstrom": 0.654, "dopants": {"Al": {"effective_coordination_number": 4.03, "oxygen_bond_angstrom": 1.779, "share_of_its_oxygens_on_Si": 0.35, "share_of_its_oxygens_on_Hf": 0.65}, "Gd": {"effective_coordination_number": 4.54, "oxygen_bond_angstrom": 2.229, "share_of_its_oxygens_on_Si": 0.78, "share_of_its_oxygens_on_Hf": 0.33}}, "Si_O_Si_bridges": 40, "oxygens_on_one_Si": 16, "O_O_bonds": 0}, "structure_from_the_learned_potentials": {"cell_angstrom": [10.5, 10.5, 29.0], "elements": "Si Si Si Si O Si O O O O O O O O Si O Si O O O O Si Si O Si O Si Si O Si O Si O O Si O O Si Si O Si O O O Si O Si O O O O O O O O Si O O O Si O O O O O O Si O O O Si O O O O Hf Hf Hf O O Hf O Hf O Hf O O Hf O O Hf Hf O O Hf Hf O O Hf Hf O O O O Hf O O Hf O Hf O O Hf O O O O O O O Hf O O O O Hf Hf O O O O O Hf Hf O O O O O O O O Hf Hf Al Gd O O O O O Al O Al O Gd Al O O Al Al O O O", "tags": "10110101010010101001100110010000001010010001110011011111001011010101111012222222211112211112212111111122111221212121221211121121221112221212222211111111111111111111", "positions_angstrom": [[4.649, 6.678, 13.833], [0.029, 0.477, 6.434], [0.784, 9.68, 15.692], [1.426, 1.066, 10.151], [0.359, 4.674, 5.794], [9.345, 2.515, 11.295], [9.82, 3.483, 7.816], [9.039, 3.73, 12.373], [0.684, 6.24, 8.004], [5.157, 10.435, 10.187], [0.181, 1.954, 5.782], [3.672, 9.9, 8.086], [10.244, 7.346, 10.393], [10.15, 7.222, 5.805], [4.528, 3.869, 9.7], [7.643, 7.976, 5.883], [10.344, 6.086, 9.384], [6.54, 6.491, 7.681], [8.519, 3.264, 5.514], [2.542, 1.036, 11.287], [1.331, 7.987, 12.389], [5.299, 6.483, 8.693], [2.772, 0.63, 7.484], [1.699, 4.203, 12.472], [8.35, 10.049, 11.666], [7.267, 3.893, 7.736], [9.726, 9.904, 8.954], [0.462, 9.577, 18.574], [4.418, 3.445, 8.185], [9.18, 8.419, 6.31], [9.658, 9.838, 5.634], [4.358, 3.107, 6.615], [4.987, 6.878, 5.603], [2.139, 1.494, 8.712], [1.927, 4.765, 11.006], [1.559, 10.446, 6.642], [9.93, 0.01, 15.442], [0.732, 6.16, 6.374], [6.57, 6.749, 6.093], [5.215, 7.961, 9.308], [3.713, 6.039, 6.265], [9.44, 8.628, 7.929], [3.912, 6.239, 7.869], [5.425, 2.956, 10.659], [4.297, 9.304, 9.494], [0.672, 7.937, 18.978], [8.556, 4.02, 8.691], [9.779, 0.637, 7.878], [0.834, 8.034, 15.529], [9.77, 6.32, 12.849], [2.232, 6.563, 5.872], [8.687, 1.155, 11.913], [5.397, 5.308, 9.843], [9.391, 8.96, 12.296], [8.34, 3.167, 10.082], [10.271, 7.615, 12.037], [7.074, 5.351, 5.443], [8.817, 5.601, 9.014], [0.266, 2.159, 10.637], [9.993, 3.36, 6.205], [0.522, 4.856, 10.204], [7.949, 2.107, 15.564], [3.708, 4.437, 5.917], [0.594, 10.154, 9.826], [3.584, 1.677, 6.526], [3.93, 7.523, 12.672], [7.146, 3.866, 6.111], [3.026, 3.869, 10.246], [3.091, 8.786, 10.491], [8.481, 9.902, 10.026], [2.707, 7.692, 11.596], [5.812, 2.971, 5.881], [0.833, 5.522, 19.876], [0.795, 6.672, 23.504], [7.798, 6.672, 23.497], [4.298, 0.053, 22.027], [6.047, 2.718, 23.127], [7.797, 0.055, 22.028], [6.047, 4.188, 21.735], [9.549, 6.717, 21.542], [9.546, 2.717, 23.134], [5.232, 1.875, 15.769], [3.528, 0.745, 15.288], [4.332, 2.849, 19.011], [1.92, 6.452, 15.908], [6.048, 6.716, 21.542], [9.548, 4.188, 21.743], [8.182, 3.924, 16.708], [9.47, 9.947, 18.196], [4.33, 0.409, 19.852], [5.065, 8.302, 16.802], [7.798, 5.303, 22.024], [7.793, 3.865, 23.555], [9.495, 5.096, 17.902], [0.798, 5.305, 22.03], [5.052, 3.607, 14.701], [6.066, 8.877, 18.41], [4.09, 9.947, 16.613], [0.787, 3.645, 18.053], [2.582, 1.532, 19.324], [0.097, 2.712, 14.266], [0.95, 5.048, 14.848], [2.544, 1.468, 21.545], [2.546, 9.441, 21.743], [5.332, 4.419, 18.28], [1.166, 10.493, 19.731], [5.926, 2.76, 13.197], [0.795, 0.055, 22.03], [6.049, 1.465, 21.544], [6.416, 7.194, 19.544], [2.543, 6.719, 21.546], [1.154, 2.857, 19.744], [4.297, 5.304, 22.026], [1.882, 10.372, 14.735], [4.299, 6.67, 23.5], [6.938, 9.79, 12.448], [9.546, 9.44, 21.738], [4.298, 3.863, 23.553], [4.27, 5.718, 19.736], [6.048, 9.437, 21.738], [6.012, 1.501, 19.433], [8.214, 8.025, 19.215], [7.715, 5.652, 19.921], [0.797, 1.423, 23.505], [7.506, 0.208, 20.034], [9.535, 6.475, 19.397], [2.547, 2.717, 23.13], [6.888, 0.696, 17.784], [7.796, 9.114, 23.555], [0.794, 9.115, 23.555], [1.976, 5.315, 17.614], [4.586, 0.009, 13.747], [2.442, 6.594, 19.23], [2.546, 7.968, 23.131], [4.298, 9.112, 23.554], [0.797, 3.865, 23.557], [6.908, 3.345, 18.623], [7.797, 1.422, 23.504], [3.638, 6.017, 14.939], [4.296, 1.421, 23.499], [2.547, 4.19, 21.741], [9.546, 1.468, 21.548], [6.048, 7.966, 23.127], [9.546, 7.966, 23.128], [6.725, 0.958, 16.085], [4.614, 1.138, 11.772], [5.488, 7.834, 14.639], [2.134, 2.23, 17.452], [3.152, 2.845, 14.553], [8.583, 4.789, 15.045], [5.897, 6.406, 17.809], [1.608, 3.53, 14.058], [5.514, 5.379, 13.356], [6.044, 9.477, 13.93], [9.867, 2.719, 16.955], [6.794, 4.175, 11.877], [7.793, 9.771, 18.596], [1.332, 9.864, 17.236], [5.994, 4.3, 16.343], [9.796, 4.782, 13.779], [9.707, 1.729, 15.43], [3.289, 7.442, 17.486], [6.68, 9.821, 15.506], [2.582, 6.242, 10.908]]}, "structure_after_r2SCAN": {"cell_angstrom": [10.5, 10.5, 29.0], "elements": "Si Si Si Si O Si O O O O O O O O Si O Si O O O O Si Si O Si O Si Si O Si O Si O O Si O O Si Si O Si O O O Si O Si O O O O O O O O Si O O O Si O O O O O O Si O O O Si O O O O Hf Hf Hf O O Hf O Hf O Hf O O Hf O O Hf Hf O O Hf Hf O O Hf Hf O O O O Hf O O Hf O Hf O O Hf O O O O O O O Hf O O O O Hf Hf O O O O O Hf Hf O O O O O O O O Hf Hf Al Gd O O O O O Al O Al O Gd Al O O Al Al O O O", "tags": "10110101010010101001100110010000001010010001110011011111001011010101111012222222211112211112212111111122111221212121221211121121221112221212222211111111111111111111", "positions_angstrom": [[4.977, 6.877, 13.697], [0.029, 0.477, 6.434], [1.282, 9.918, 15.363], [1.428, 1.053, 10.137], [0.359, 4.674, 5.794], [9.378, 2.474, 11.194], [9.82, 3.483, 7.816], [9.126, 3.74, 12.195], [0.684, 6.24, 8.004], [5.148, 10.47, 10.261], [0.181, 1.954, 5.782], [3.672, 9.9, 8.086], [10.295, 7.402, 10.327], [10.15, 7.222, 5.805], [4.532, 3.861, 9.71], [7.643, 7.976, 5.883], [10.357, 6.102, 9.377], [6.54, 6.491, 7.681], [8.519, 3.264, 5.514], [2.48, 1.013, 11.315], [1.426, 8.032, 12.336], [5.299, 6.483, 8.693], [2.772, 0.63, 7.484], [1.646, 4.575, 12.591], [8.441, 10.049, 11.636], [7.267, 3.893, 7.736], [9.726, 9.904, 8.954], [1.071, 10.034, 18.286], [4.418, 3.445, 8.185], [9.18, 8.419, 6.31], [9.658, 9.838, 5.634], [4.358, 3.107, 6.615], [4.987, 6.878, 5.603], [2.139, 1.494, 8.712], [1.974, 4.886, 11.042], [1.559, 10.446, 6.642], [10.379, 0.188, 15.124], [0.732, 6.16, 6.374], [6.57, 6.749, 6.093], [5.226, 7.974, 9.301], [3.713, 6.039, 6.265], [9.44, 8.628, 7.929], [3.912, 6.239, 7.869], [5.483, 2.97, 10.62], [4.337, 9.349, 9.496], [1.293, 8.404, 18.698], [8.556, 4.02, 8.691], [9.779, 0.637, 7.878], [1.417, 8.266, 15.34], [9.92, 6.322, 12.718], [2.232, 6.563, 5.872], [8.802, 1.137, 11.889], [5.398, 5.311, 9.829], [9.5, 8.983, 12.255], [8.338, 3.092, 10.007], [10.38, 7.656, 11.972], [7.074, 5.351, 5.443], [8.817, 5.601, 9.014], [0.297, 2.194, 10.528], [9.993, 3.36, 6.205], [0.582, 4.91, 10.22], [8.325, 2.318, 15.37], [3.708, 4.437, 5.917], [0.59, 10.149, 9.82], [3.584, 1.677, 6.526], [4.052, 7.633, 12.622], [7.146, 3.866, 6.111], [3.07, 3.882, 10.404], [3.096, 8.842, 10.44], [8.483, 9.908, 10.002], [2.809, 7.757, 11.567], [5.812, 2.971, 5.881], [1.431, 6.101, 19.721], [1.418, 7.211, 23.254], [8.421, 7.211, 23.247], [4.921, 0.592, 21.776], [6.67, 3.257, 22.877], [8.42, 0.594, 21.778], [6.67, 4.727, 21.484], [10.173, 7.256, 21.291], [10.17, 3.256, 22.883], [5.56, 2.186, 15.668], [3.731, 1.125, 15.536], [4.888, 3.316, 18.71], [2.551, 6.735, 15.892], [6.672, 7.255, 21.291], [10.171, 4.727, 21.492], [8.701, 4.142, 16.57], [10.067, 10.398, 17.956], [4.943, 0.934, 19.652], [5.638, 8.766, 16.674], [8.421, 5.842, 21.774], [8.416, 4.404, 23.304], [10.151, 5.365, 17.683], [1.421, 5.844, 21.779], [5.358, 3.882, 14.599], [6.644, 9.302, 18.302], [4.585, 10.372, 16.743], [1.392, 4.022, 17.44], [3.212, 2.027, 19.069], [0.376, 2.982, 14.054], [1.712, 4.94, 15.411], [3.167, 2.007, 21.294], [3.169, 9.98, 21.493], [5.892, 4.881, 18.038], [1.825, 10.974, 19.402], [6.198, 3.026, 13.119], [1.418, 0.594, 21.779], [6.672, 2.004, 21.294], [7.026, 7.599, 19.284], [3.167, 7.258, 21.296], [1.829, 3.4, 19.193], [4.92, 5.843, 21.775], [2.37, 10.689, 14.456], [4.922, 7.209, 23.249], [7.047, 9.769, 12.377], [10.169, 9.979, 21.488], [4.921, 4.402, 23.302], [4.937, 6.236, 19.528], [6.671, 9.976, 21.487], [6.63, 1.973, 19.2], [8.835, 8.429, 18.9], [8.354, 6.093, 19.672], [1.42, 1.962, 23.254], [8.146, 0.726, 19.792], [10.153, 6.88, 19.131], [3.17, 3.256, 22.879], [7.396, 1.08, 17.565], [8.419, 9.653, 23.304], [1.417, 9.654, 23.305], [2.689, 5.69, 17.625], [4.9, 0.33, 13.826], [3.046, 7.079, 19.073], [3.169, 8.506, 22.881], [4.921, 9.651, 23.303], [1.42, 4.404, 23.307], [7.473, 3.796, 18.407], [8.42, 1.961, 23.253], [4.098, 6.033, 14.799], [4.92, 1.96, 23.248], [3.17, 4.729, 21.49], [10.17, 2.007, 21.297], [6.671, 8.505, 22.877], [10.169, 8.505, 22.877], [7.044, 1.244, 15.889], [4.543, 1.272, 11.845], [5.702, 8.08, 14.526], [2.807, 2.417, 16.995], [3.522, 3.014, 14.261], [9.14, 4.946, 14.917], [6.462, 6.862, 17.533], [1.96, 3.736, 14.103], [5.907, 5.675, 13.154], [6.214, 9.714, 13.876], [10.372, 2.925, 16.681], [6.924, 4.341, 11.662], [8.401, 10.21, 18.402], [1.866, 10.285, 16.879], [6.476, 4.606, 16.127], [10.032, 4.675, 13.407], [10.037, 1.892, 15.202], [3.826, 7.807, 17.206], [6.98, 10.031, 15.433], [2.697, 6.313, 10.849]]}, "run_times": ["melt and quench of 2 cells with the learned potential PET-MAD, 64 runs (164 atoms): 2,095 to 5,584 s each on 4 vCPUs (AMD EPYC, Intel Xeon).", "r²SCAN relaxation in VASP, 128 runs (164 atoms): 663 to 18,390 s each on 16 vCPUs (AMD EPYC, Intel Xeon).", "HSE06 single point in VASP, 4 runs (164 atoms): 1,049 to 1,639 s each on 16 vCPUs (AMD EPYC, Intel Xeon)."]}